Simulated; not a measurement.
{"formula": "CaMn(CO3)2", "space_group": "R-3", "property": "surface energy and band edges", "of": {"face": "(1 0 -1 4)", "termination": "O, with O at 0.15 Å and CaMnC2O2 at 0.84 Å beneath it as cut"}, "method": {"name": "r²SCAN+U (U = 1.7 eV on Mn) on a slab, with HSE06 for the band edges that are marked so", "program": "dft", "known_error": "Magnets with a gap are untested, and on ten faces of other crystals ionisation energies were on average 0.8 eV too low in r²SCAN and 0.4 eV off in HSE06, and up to 1.7 and 1.1 too low. No slab in those tests had a U."}, "notes": ["The slab was started in the crystal's magnetic order, and no other was tried at the face.", "The band edges are the crystal's own, and leave out the face's states in the gap.", "The moments are sizes, for each element's outermost atoms, however deep those lie. Each is within a sphere whose radius is about 0.4 of its atom's shortest bond, so a change in that bond at the face changes the value by that alone.", "The cut breaks 5.2 Ca–O (2.37 Å) and 5.2 Mn–O (2.19 Å) bonds per nm², for the two new faces together.", "With a U, the d or f electrons at a face may have several states, and no other was sought.", "The slab is bare and stoichiometric. A learned potential (PET-OMat) chose its cut and starting positions, from which r²SCAN+U relaxed it, with its middle held. A reconstruction may have been missed.", "The remaining notes are on the crystal's structure and ground state.", "In our tests on oxides of divalent Mn or Ni, the gap in r²SCAN with a U was mostly too narrow, by up to 1.8 eV.", "r²SCAN+U can choose the wrong magnetic order, or give one to a crystal that really has none."], "values": {"surface_energy_J_per_m2": 0.51, "ionisation_energy_eV": 5.9, "electron_affinity_eV": 1.44, "ionisation_energy_hse06_eV": 6.65, "electron_affinity_hse06_eV": 1.07, "gap_at_face_eV": 4.27, "filled_surface_states_above_valence_top_eV": 0.19, "tensile_surface_stress_averaged_over_directions_N_per_m": 1.2, "outer_atoms_move_out_from_slab_middle_A": {"O": -0.12}, "moment_within_spheres_of_topmost_atoms_μB": {"Mn": 4.21}, "their_moment_within_spheres_in_the_crystal_μB": {"Mn": 4.3}}, "structure": {"cell": {"a": 4.891, "c": 16.289}, "sites": [["Ca", "3a", 0, 0, 0], ["Mn", "3b", 0, 0, 0.5], ["C", "6c", 0, 0, 0.2454], ["O", "18f", 0.0195, 0.2722, 0.2462]], "relaxed_in": "r²SCAN+U (U = 1.7 eV on Mn)", "starting_structure": "a calculated one from the Open Quantum Materials Database", "slab": {"atoms": 120, "thickness_A": 17.6, "surface_cell": {"a": 9.24, "b": 9.24, "gamma": 116.0}}}, "ground_state": {"method": "r²SCAN+U", "program": "dft", "energy_above_hull_meV_per_atom": 0, "magnetic_order": "antiferromagnetic"}, "run_times": {"this_property": ["The learned potential PET-OMat, first guess at the structure, which DFT may not use (20 atoms): 10 s on 4 vCPUs (AMD EPYC).", "The learned potential PET-OMat, screening and relaxations of candidate slabs, 4 runs: from 1.7 min (at most 96 atoms, 1 face) to 12 min (at most 200 atoms, 5 faces) on 16 vCPUs, summing to 25 min.", "r²SCAN+U relaxation in a fixed cell, 7 runs (spin-polarised, cell with vacuum): from 51 s (40 atoms, 8 k-points, 6 steps) to 1.9 min (120 atoms, 4 k-points, 5 steps) on 16 vCPUs (AMD EPYC), summing to 9.6 min.", "r²SCAN+U relaxation in a fixed cell (60 atoms, 6 k-points, spin-polarised, cell with vacuum, 6 steps): 6 s on one H100 GPU.", "r²SCAN+U single point, 13 runs (spin-polarised): from 8 s (20 atoms, 81 k-points) to 2.1 min (60 atoms, 15 k-points, cell with vacuum) on 16 vCPUs, summing to 9.6 min.", "r²SCAN+U single point, 2 runs (spin-polarised): 19 s (20 atoms, 84 k-points) and 2.2 min (60 atoms, 12 k-points, cell with vacuum) on 4 vCPUs (Intel Xeon).", "r²SCAN+U single point with band energies, 5 runs (spin-polarised): from 7 s (20 atoms, 40 k-points, bands at 1 k-point) to 3.3 min (120 atoms, 9 k-points, bands at 14 k-points, cell with vacuum) on 16 vCPUs (AMD EPYC), summing to 11 min.", "r²SCAN+U single point with band energies (20 atoms, 24 k-points, bands at 1 k-point, spin-polarised): 9 s on 4 vCPUs (AMD EPYC).", "HSE06 single point with band energies (20 atoms, 24 k-points, bands at 4 k-points, spin-polarised): 25 s on 16 vCPUs (AMD EPYC 9R45).", "HSE06 single point (80 atoms, 4 k-points, spin-polarised, cell with vacuum): 68 min on 32 vCPUs (AMD EPYC).", "HSE06 single point, 3 runs (spin-polarised, cell with vacuum): from 14 min (40 atoms, 6 k-points) to 40 min (60 atoms, 4 k-points) on 16 vCPUs, summing to 74 min.", "Together these used 71 vCPU-hours and 6 s of an H100.", "These runs were for 4 cuts of its faces together."]}}